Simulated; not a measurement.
{"formula": "Nb3Sb3O13", "space_group": "Cm", "property": "orbital make-up of the electronic states", "method": {"name": "r²SCAN, with Löwdin's projections of the states", "program": "our DFT code", "known_error": "In our tests on 61 crystals, our DFT code and VASP agreed within 0.05 eV on a centre and 1 point on a share nine times in ten, but another choice of orbitals often changes a share by 10 to 60% of itself, and typically moves a centre by 0.1 eV, or by 0.3 for an early metal's d and 0.7 for a metal's p."}, "notes": ["Our DFT code projects the states on free atoms' orbitals, made orthogonal by Löwdin's method, and our own script averages over energy, so counts and shares are approximate.", "A shell's centre is the mean energy of the middle 80% of its filled states, over all its element's atoms, and its marks are the means around their 10% and 90% points. Its count includes its share of the bonds, so a formally empty shell has one too.", "What a shell has below the lowest energy that is counted, as in the 2s bands of N, O and F, is left out, so its count can be short.", "Energies are from the valence-band top, and states are counted down to −12 eV, or −17 for Sb 5s. A shell may have gaps between its marks, so its centre is a mean and needn't be a level. Weight in a distant band can pull a mark far out, and the centre too.", "The shares of the highest filled and the lowest empty state are means over any states that are degenerate with them. Those within 0.3 eV can differ, since a flatter band nearby can outweigh that state.", "The rest of the states lies in shells that aren't named, such as most elements' outer s, or in no orbital, as between the atoms. Most metals' empty p shells aren't projected on, so their neighbours' counts and shares take in part of that weight.", "These states are calculated without spin–orbit coupling, which would split Sb 5p.", "The remaining notes are on the crystal's structure and ground state.", "In a wide-gap oxide of Ti, V, Nb, Ta, Mo or W, the gap in r²SCAN is typically 0 to 15% below the measured edge of absorption, by our tests."], "values": {"filled_shells": {"Nb 4d": {"electrons_per_atom": 2.5, "centre_eV": -3.76, "lower_mark_eV": -5.6, "upper_mark_eV": -1.7}, "Sb 5s": {"electrons_per_atom": 1.2, "centre_eV": -6.11, "lower_mark_eV": -8.8, "upper_mark_eV": -0.4}, "Sb 5p": {"electrons_per_atom": 1.3, "centre_eV": -3.64, "lower_mark_eV": -5.9, "upper_mark_eV": -0.6}, "O 2p": {"electrons_per_atom": 4.9, "centre_eV": -2.6, "lower_mark_eV": -5.4, "upper_mark_eV": -0.7}}, "shares_within_0.3_eV_of_the_valence_band_top_percent": {"O 2p": 61, "Sb 5s": 20, "Sb 5p": 15, "Nb 4d": 2, "the rest": 2}, "shares_within_0.3_eV_of_the_conduction_band_bottom_percent": {"Nb 4d": 71, "O 2p": 15, "Sb 5p": 7, "Sb 5s": 3, "the rest": 4}, "shares_of_the_highest_filled_state_percent": {"O 2p": 55, "Sb 5s": 22, "Sb 5p": 20, "Nb 4d": 1, "the rest": 1}, "shares_of_the_lowest_empty_state_percent": {"Nb 4d": 66, "O 2p": 15, "Sb 5p": 10, "Sb 5s": 6, "the rest": 3}}, "structure": {"cell": {"a": 13.012, "b": 7.399, "c": 7.472, "beta": 124.83}, "sites": [["Nb", "2a", 0, 0, 0], ["Nb", "4b", 0.2497, 0.2487, 0.5287], ["Sb", "2a", 1.0031, 0, 0.5086], ["Sb", "4b", 0.2533, 0.2625, 0.0884], ["O", "2a", 0.0632, 0, 0.8129], ["O", "2a", 0.3035, 0, 0.5558], ["O", "2a", 0.6778, 0, 0.9969], ["O", "2a", 0.7027, 0, 0.4576], ["O", "2a", 0.9487, 0, 0.1988], ["O", "4b", 0.1228, 0.1908, 0.565], ["O", "4b", 0.1414, 0.1891, 0.1838], ["O", "4b", 0.3707, 0.3137, 0.416], ["O", "4b", 0.3815, 0.3154, 0.8192]], "relaxed_in": "r²SCAN", "starting_structure": "a calculated one from the Materials Project"}, "ground_state": {"method": "r²SCAN", "program": "our DFT code", "energy_above_hull_meV_per_atom": 30, "magnetic_order": "none"}, "run_times": {"this_property": ["Our DFT code, r²SCAN single point with density of states (19 atoms, 100 k-points, 1,089-point k-mesh for the density of states): 97 s on 16 vCPUs (AMD EPYC)."]}}